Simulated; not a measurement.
{"formula": "Sr2CuWO6", "space_group": "I4/m", "property": "surface energy and band edges", "of": {"face": "(1 1 2)", "termination": "half a plane of O, with O at 0.13 Å beneath it as cut"}, "method": {"name": "r²SCAN on a slab, with HSE06 for the band edges that are marked so", "program": "dft", "known_error": "Magnets with a gap are untested, and on ten faces of other crystals ionisation energies were on average 0.8 eV too low in r²SCAN and 0.4 eV off in HSE06, and up to 1.7 and 1.1 too low."}, "notes": ["The slab was started in the crystal's magnetic order, and no other was tried at the face.", "The band edges are the crystal's own, and leave out the face's states in the gap.", "The moments are sizes, for each element's outermost atoms, however deep those lie. Each is within a sphere whose radius is about 0.4 of its atom's shortest bond, so a change in that bond at the face changes the value by that alone.", "The cut leaves half of one plane on each side, and a face that ends in a whole plane can have very different values.", "The cut breaks 27.5 Sr–O (2.64 to 3.11 Å) and 9.2 Cu–O (1.96 to 2.35 Å) bonds per nm², for the two new faces together.", "The slab's atoms weren't shaken in DFT, so any distortion that orders the orbitals at the face may have been missed. In our tests with a U on six faces whose ions have a choice of orbitals, shaking lowered two surface energies, by 12 and 23%.", "The slab is bare and stoichiometric. A learned potential (PET-OMat) chose its cut and starting positions, from which r²SCAN relaxed it, with its middle held. A reconstruction may have been missed.", "The values leave out spin–orbit coupling.", "The remaining notes are on the crystal's structure and ground state.", "r²SCAN can choose the wrong magnetic order, or give one to a crystal that really has none."], "caution": "Some of these results are doubtful; see the notes after them.", "values": {"surface_energy_J_per_m2": 0.95, "ionisation_energy_eV": 5.82, "electron_affinity_eV": 4.64, "ionisation_energy_hse06_eV": 7.15, "electron_affinity_hse06_eV": 3.47, "gap_at_face_eV": 0.4, "filled_surface_states_above_valence_top_eV": 0.28, "empty_surface_states_below_conduction_bottom_eV": 0.5, "tensile_surface_stress_averaged_over_directions_N_per_m": -0.2, "outer_atoms_move_out_from_slab_middle_A": {"O": -0.12}, "moment_within_spheres_of_topmost_atoms_μB": {"Cu": 0.61}, "their_moment_within_spheres_in_the_crystal_μB": {"Cu": 0.68}}, "structure": {"cell": {"a": 5.391, "c": 8.543}, "sites": [["Sr", "4d", 0, 0.5, 0.25], ["Cu", "2a", 0, 0, 0], ["W", "2b", 0, 0, 0.5], ["O", "4e", 0, 0, 0.2753], ["O", "8h", 0.2062, 0.3, 0]], "relaxed_in": "r²SCAN", "starting_structure": "a measured one from the Crystallography Open Database", "slab": {"atoms": 120, "thickness_A": 17.1, "surface_cell": {"a": 9.53, "b": 9.53, "gamma": 73.8}}}, "ground_state": {"method": "r²SCAN", "program": "dft", "energy_above_hull_meV_per_atom": 24, "magnetic_order": "antiferromagnetic"}, "notes_on_the_results": {"notes": ["The surface stress isn't converged with thickness: a thinner slab gives 0.1 N/m.", "The remaining notes are on the crystal's structure and ground state.", "Learned potentials relaxed some other structures of this formula and put them higher, and DFT didn't calculate them, so one may still be lower.", "Without a U, the gap in r²SCAN of a compound with moments on an open d shell can be several times too narrow."]}, "run_times": {"this_property": ["The learned potential PET-OMat, first guess at the structure, which DFT may not use (20 atoms): 13 s on 4 vCPUs (AMD EPYC).", "The learned potential PET-OMat, screening and relaxations of candidate slabs, 4 runs: from 2.1 min (at most 200 atoms, 1 face) to 5.5 min (at most 96 atoms, 11 faces) on 16 vCPUs (AMD EPYC), summing to 14 min.", "r²SCAN relaxation in a fixed cell, 8 runs (spin-polarised, cell with vacuum): from 87 s (60 atoms, 6 k-points, 11 steps) to 11 min (100 atoms, 15 k-points, 6 steps) on 16 vCPUs (AMD EPYC), summing to 33 min.", "r²SCAN single point, 17 runs (spin-polarised): from 15 s (20 atoms, 48 k-points) to 6.0 min (100 atoms, 18 k-points, cell with vacuum) on 16 vCPUs (AMD EPYC), summing to 31 min.", "r²SCAN single point with band energies, 5 runs (spin-polarised): from 12 s (20 atoms, 32 k-points, bands at 1 k-point) to 8.8 min (100 atoms, 18 k-points, bands at 22 k-points, cell with vacuum) on 16 vCPUs (AMD EPYC), summing to 24 min.", "HSE06 single point with band energies (20 atoms, 32 k-points, bands at 6 k-points, spin-polarised): 81 s on 16 vCPUs (AMD EPYC).", "HSE06 single point, 2 runs (80 atoms, spin-polarised, cell with vacuum): 2.0 h (6 k-points) and 2.4 h (4 k-points) on 32 vCPUs (AMD EPYC).", "HSE06 single point (60 atoms, 6 k-points, spin-polarised, cell with vacuum): 94 min on 16 vCPUs (AMD EPYC).", "HSE06 single point, unfinished (60 atoms, 6 k-points, spin-polarised, cell with vacuum): 5.0 h on 16 vCPUs (AMD EPYC).", "Together these used 274 vCPU-hours.", "These runs were for 4 cuts of its faces together."]}}